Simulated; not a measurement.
{"subject": "A step of wet etching: the Si–C bond of Si(OH)₃–CH₂NH₂, attacked in water by water, with 3 further water molecules", "context": "The cluster is a free molecule that stands for one site of a low-k film, as made or after a plasma, with no lattice to hold it. The etchant is met in rinses and every aqueous bath. Clusters and etchants are crossed systematically, so this needn't be a workable etch, and one step's rate isn't a film's etch rate.", "cluster_smiles": "N[CH2:2][Si:1](O)(O)O", "etchant_smiles": "[OH2:3]", "numbered_atoms": "1 is the centre, 2 leaves it, and 3 or an atom like it attacks. Protons on N, O, S and halogens are free to move, so the names are of the starting forms.", "total_charge": 0, "method": {"search": "A learned potential (OrbMol-v2), with a correction for the solvent that we fitted to DFT, searched at random for the complexes, intermediates and saddles, with protons passing directly or by way of the other molecules. It kept only paths on which the named etchant breaks the named bond, though a water may bind the centre too, and which leave the cluster's other bonds whole. So an attack by another of the molecules, on another bond or on a capping group may be faster. Most of that search ran on a quicker network that we taught to copy the potential, which then refined the lowest. All structures are closed shells, so no path by way of radicals, or of the solid's own electrons and holes, was searched.", "structures_and_vibrations": "B3LYP-D4 in PySCF, in a C-PCM continuum of water with SMD's radii (but at least 2 Å for metals), then converged the lowest candidates, followed each saddle downhill to both its ends by relaxations in short steps, and gave the vibrations, by differences of its forces. Its basis is def2-SVP on H to F, and def2-TZVP on heavier atoms without the main groups' f functions, with diffuse functions on N, chalcogens and halogens. Every structure, vibration and energy here is from DFT or beyond. ", "energies": "Final energies are single points by PySCF, in the def2-TZVPD basis with density fitting, in SMD's continuum of water at 25 °C, with SMD18's radii for Br and I and at least 2 Å for each metal. Elements past Kr have def2's scalar-relativistic core potentials, and there is no other relativity, no spin–orbit coupling and no counterpoise correction. The second continuum is C-PCM, with 1.2 times the van der Waals radii (1.32 Å for H, and at least 2.4 Å for metals) and no surface tensions. The values in a vacuum are on the same structures. There most ions with two or more negative charges don't bind their last electrons, which only the basis holds in. CCSD(T) is a composite estimate of its basis limit in a vacuum, with ωB97M-V's solvation energy added: Hartree–Fock in quadruple zeta, MP2's correlation extrapolated from triple and quadruple zeta (both by PySCF), and Psi4's DLPNO-CCSD(T) less its local MP2 in triple zeta, with its normal cut-offs, but for a tight one on pairs and looser ones on triples. The bases are jun-cc-pV(n+d)Z for H, B to F and Al to Cl, cc-pwCVnZ for the d block, and aug-cc-pwCVnZ less its highest diffuse shell for the heavier p block, with core potentials from Cu on. The d block's outer cores and the heavier p block's d shells are correlated, and other cores are frozen. On 14 small reactions of ours, the local approximation was 0.014 eV (0.6% of their mean size) from canonical CCSD(T) on average, and at most 0.04 eV (3%), and bound every complex a little too weakly.", "charges_and_bond_orders": "Charges, Wiberg's bond orders (both in intrinsic atomic orbitals) and frontier levels are ωB97M-V's in SMD. Atoms are numbered by their lines in that point's own structure, and angles are in degrees.", "free_energies": "A free energy adds to each method's energy the zero-point and thermal terms of a rigid rotor and harmonic oscillator, with Grimme's free-rotor entropy for soft modes, at 1 mol/L. Each state is the lowest arrangement that was found for it, with no symmetry number or entropy of conformers, so values are for one bond. Changes of conformer and of hydrogen bonds, the moves of protons away from an intermediate's centre or within the reactants' and products' complexes, and a metal's uptake of water are all taken to be fast.", "barriers_and_rates": "The barrier is the largest rise in free energy along the path, from the separate reactants, their complex, or any intermediate that is reached before that rise's top. B3LYP-D4, with estimated thermal terms, judges which minima off the path are so reached. But where such a minimum seemed deep enough to raise the barrier, and its way in lay within about 30 kJ/mol of that top, ωB97M-V at 25 °C settles it for all methods. Every method's barrier is along the path that is lowest by ωB97M-V, which needn't be its own lowest. Rates are Eyring's, with no tunnelling or recrossing. The continuum is that of pure water at 25 °C at every temperature, which is a rough stand-in for a hot or concentrated bath, and its own entropy is counted in the energy. Bringing molecules together costs a gas's entropy here, so a barrier from the separate reactants probably grows too fast with temperature, by roughly 15 kJ/mol in 100 K, and these rates give no reliable activation energy."}, "known_errors": "These calculations missed their check against measurements, in every method. On 31 measured rates of molecules in water, ωB97M-V's barriers are 13 kJ/mol (17%) off on average, which is over a hundredfold in rate. It orders 49 of 53 clearly different pairs of molecules' rates rightly, but its differences are about as far off as the measured ones are large. Against 19 etch rates of Si, Ge and their compounds, each taken as one site's barrier, it's 27 kJ/mol (30%) off, and orders only 16 of 21 clear pairs rightly, so it doesn't predict selectivities. Its 22 activation energies are 30 kJ/mol (51%) too low on average. No molecule tested an oxidation, fluoride's attack on Si, or any bond of Si or Ge but Si–O, and nothing tested HfO₂, ZrO₂, a low-k film or any III–V compound but AlN. In our own tests, three new searches in place of the one, with an earlier and less thorough way of following them up, moved 102 barriers by 4 kJ/mol (6%) on average, 13 of them by over 10, and by at most 26. Converging and vibrating the structures again in a triple-zeta basis on every atom moved 21 smaller cases' barriers by 1.2 kJ/mol (1.4%) on average, and by at most 4. The forces leave out the grid's response. Adding it, on a finer grid, moved 34 structures' free energies by 0.3 kJ/mol on average (0.4% of a typical barrier), and by at most 3.", "separate_reactants": {"about": "The zero of every level is the cluster alone at 1 mol/L, and the etchant together with its waters at 13.8 mol/L, which is pure water's 55.3 shared among such clusters, each in the continuum.", "cluster": {"centre": "Si3", "centre's_charge": 1.86, "centre's_neighbours": [{"atoms": "Si3–C2", "group": "CH₂(N), which leaves", "length_ang": 1.859, "bond_order": 0.76, "charge": -0.59}, {"atoms": "Si3–O4", "group": "OH", "length_ang": 1.649, "bond_order": 0.75, "charge": -0.92, "hydrogen_bonds_accepted": 0, "angle_from_the_leaving_atom": 106}, {"atoms": "Si3–O5", "group": "OH", "length_ang": 1.647, "bond_order": 0.75, "charge": -0.92, "hydrogen_bonds_accepted": 0, "angle_from_the_leaving_atom": 113}, {"atoms": "Si3–O6", "group": "OH", "length_ang": 1.646, "bond_order": 0.75, "charge": -0.91, "hydrogen_bonds_accepted": 0, "angle_from_the_leaving_atom": 113}], "highest_filled_eV": -9.336, "lowest_empty_eV": 0.728}, "etchant_with_its_waters": {"molecules": "4 H₂O", "highest_filled_eV": -11.552}}, "mechanism": "associative: the centre takes a new group, and the bond breaks afterwards", "lowest_path_found": [{"point": "the reactants' complex", "molecules": "SiCH₇NO₃ + 4 H₂O", "free_energy_at_25_C_kJ_per_mol": {"ωB97M-V": 4.3, "PBE0-D3(BJ)": -5.1, "r²SCAN-D4": -10.8, "LC-ωPBE-D3(BJ)": 3.1, "CCSD(T)": 6.4, "ωB97M-V in C-PCM": 6.6}, "energy_without_thermal_terms_by_ωB97M-V_kJ_per_mol": -60.2, "centre": "Si3", "centre's_charge": 1.8, "centre's_neighbours": [{"atoms": "Si3–C2", "group": "CH₂(N), which leaves", "length_ang": 1.902, "bond_order": 0.68, "charge": -0.6}, {"atoms": "Si3–O4", "group": "OH", "length_ang": 1.662, "bond_order": 0.71, "charge": -0.92, "hydrogen_bonds_accepted": 0, "angle_from_the_leaving_atom": 106}, {"atoms": "Si3–O5", "group": "OH", "length_ang": 1.658, "bond_order": 0.72, "charge": -0.95, "hydrogen_bonds_accepted": 0, "angle_from_the_leaving_atom": 108}, {"atoms": "Si3–O6", "group": "O", "length_ang": 1.59, "bond_order": 0.98, "charge": -1.09, "hydrogen_bonds_accepted": 2, "angle_from_the_leaving_atom": 111}]}, {"point": "saddle 1", "what": "Between the two ends of its descents, Si3–O7 forms.", "unstable_mode_per_cm": "185i", "that_mode_mostly_changes": ["Si3–O7"], "free_energy_at_25_C_kJ_per_mol": {"ωB97M-V": 50.8, "PBE0-D3(BJ)": 45.9, "r²SCAN-D4": 40.2, "LC-ωPBE-D3(BJ)": 49.0, "CCSD(T)": 55.5, "ωB97M-V in C-PCM": 53.3}, "energy_without_thermal_terms_by_ωB97M-V_kJ_per_mol": -5.6, "centre": "Si3", "centre's_charge": 1.8, "centre's_neighbours": [{"atoms": "Si3–C2", "group": "CH₂(N), which leaves", "length_ang": 1.893, "bond_order": 0.72, "charge": -0.58}, {"atoms": "Si3–O4", "group": "OH", "length_ang": 1.659, "bond_order": 0.73, "charge": -0.92, "hydrogen_bonds_accepted": 0, "angle_from_the_leaving_atom": 117}, {"atoms": "Si3–O5", "group": "OH", "length_ang": 1.661, "bond_order": 0.73, "charge": -0.92, "hydrogen_bonds_accepted": 0, "angle_from_the_leaving_atom": 120}, {"atoms": "Si3–O6", "group": "OH", "length_ang": 1.682, "bond_order": 0.68, "charge": -0.94, "hydrogen_bonds_accepted": 0, "angle_from_the_leaving_atom": 97}, {"atoms": "Si3–O7", "group": "OH", "length_ang": 2.369, "bond_order": 0.21, "charge": -0.95, "hydrogen_bonds_accepted": 2, "angle_from_the_leaving_atom": 82}]}, {"point": "intermediate 1", "what": "an adduct", "molecules": "SiCH₉NO₄ + 3 H₂O", "free_energy_at_25_C_kJ_per_mol": {"ωB97M-V": 22.2, "PBE0-D3(BJ)": 21.9, "r²SCAN-D4": 15.2, "LC-ωPBE-D3(BJ)": 21.4, "CCSD(T)": 25.3, "ωB97M-V in C-PCM": 24.9}, "energy_without_thermal_terms_by_ωB97M-V_kJ_per_mol": -47.6, "centre": "Si3", "centre's_charge": 1.77, "centre's_neighbours": [{"atoms": "Si3–C2", "group": "CH₂(N), which leaves", "length_ang": 1.921, "bond_order": 0.68, "charge": -0.58}, {"atoms": "Si3–O4", "group": "OH", "length_ang": 1.695, "bond_order": 0.7, "charge": -0.93, "hydrogen_bonds_accepted": 0, "angle_from_the_leaving_atom": 119}, {"atoms": "Si3–O5", "group": "OH", "length_ang": 1.778, "bond_order": 0.56, "charge": -0.96, "hydrogen_bonds_accepted": 0, "angle_from_the_leaving_atom": 88}, {"atoms": "Si3–O6", "group": "OH", "length_ang": 1.712, "bond_order": 0.65, "charge": -0.88, "hydrogen_bonds_accepted": 1, "angle_from_the_leaving_atom": 123}, {"atoms": "Si3–O9", "group": "OH", "length_ang": 1.791, "bond_order": 0.54, "charge": -0.91, "hydrogen_bonds_accepted": 1, "angle_from_the_leaving_atom": 88}]}, {"point": "saddle 2", "what": "Between the two ends of its descents, Si3–C2 breaks and H15 moves from O4 to C2.", "unstable_mode_per_cm": "294i", "that_mode_mostly_changes": ["C2–H15", "C2–Si3"], "free_energy_at_25_C_kJ_per_mol": {"ωB97M-V": 100.8, "PBE0-D3(BJ)": 101.5, "r²SCAN-D4": 93.8, "LC-ωPBE-D3(BJ)": 110.7, "CCSD(T)": 104.7, "ωB97M-V in C-PCM": 98.0}, "energy_without_thermal_terms_by_ωB97M-V_kJ_per_mol": 42.5, "centre": "Si3", "centre's_charge": 1.88, "centre's_neighbours": [{"atoms": "Si3–C2", "group": "CH₂(N), which leaves", "length_ang": 2.742, "bond_order": 0.19, "charge": -0.7}, {"atoms": "Si3–O4", "group": "OH", "length_ang": 1.672, "bond_order": 0.68, "charge": -0.91, "hydrogen_bonds_accepted": 1, "angle_from_the_leaving_atom": 75}, {"atoms": "Si3–O5", "group": "OH", "length_ang": 1.653, "bond_order": 0.72, "charge": -0.93, "hydrogen_bonds_accepted": 1, "angle_from_the_leaving_atom": 78}, {"atoms": "Si3–O6", "group": "OH", "length_ang": 1.653, "bond_order": 0.73, "charge": -0.92, "hydrogen_bonds_accepted": 0, "angle_from_the_leaving_atom": 82}, {"atoms": "Si3–O9", "group": "OH", "length_ang": 1.664, "bond_order": 0.71, "charge": -0.95, "hydrogen_bonds_accepted": 0, "angle_from_the_leaving_atom": 177}], "other_changing_bonds": [{"atoms": "C2–H15", "length_ang": 2.027, "bond_order": 0.08}]}, {"point": "the products' complex", "molecules": "SiH₃O₄⁻ + CH₆N⁺ + 3 H₂O", "free_energy_at_25_C_kJ_per_mol": {"ωB97M-V": -105.4, "PBE0-D3(BJ)": -108.3, "r²SCAN-D4": -121.2, "LC-ωPBE-D3(BJ)": -103.9, "CCSD(T)": -105.5, "ωB97M-V in C-PCM": -102.1}, "energy_without_thermal_terms_by_ωB97M-V_kJ_per_mol": -165.8, "centre": "Si3", "centre's_charge": 1.88, "centre's_neighbours": [{"atoms": "Si3–C2", "group": "CH₃(N), which leaves", "length_ang": 4.362, "bond_order": 0, "charge": -0.32}, {"atoms": "Si3–O4", "group": "O", "length_ang": 1.585, "bond_order": 0.96, "charge": -1.1, "hydrogen_bonds_accepted": 2}, {"atoms": "Si3–O5", "group": "OH", "length_ang": 1.65, "bond_order": 0.72, "charge": -0.95, "hydrogen_bonds_accepted": 0}, {"atoms": "Si3–O6", "group": "OH", "length_ang": 1.657, "bond_order": 0.71, "charge": -0.92, "hydrogen_bonds_accepted": 0}, {"atoms": "Si3–O9", "group": "OH", "length_ang": 1.68, "bond_order": 0.65, "charge": -0.91, "hydrogen_bonds_accepted": 1}]}], "barrier": {"at_25_C_kJ_per_mol": {"ωB97M-V": 100.8, "PBE0-D3(BJ)": 106.6, "r²SCAN-D4": 104.5, "LC-ωPBE-D3(BJ)": 110.7, "CCSD(T)": 104.7, "ωB97M-V in C-PCM": 98.0}, "range_over_the_methods_kJ_per_mol": 12.7, "that_range_as_percent_of_ωB97M-V's_barrier": 13, "by_ωB97M-V_it_runs": "from the separate reactants to saddle 2", "its_parts_by_ωB97M-V_kJ_per_mol": {"energy_in_a_vacuum": 69.5, "the_continuum": -27.0, "zero_point_energy": 12.7, "thermal_enthalpy": -2.9, "minus_T_times_entropy": 48.4}, "the_same_rise_by_the_structures'_B3LYP-D4_kJ_per_mol": 109.0}, "rates": [{"celsius": 25, "barrier_by_ωB97M-V_kJ_per_mol": 100.8, "log10_of_the_rate_per_second_in_pure_water": {"ωB97M-V": -4.9, "PBE0-D3(BJ)": -5.9, "r²SCAN-D4": -5.5, "LC-ωPBE-D3(BJ)": -6.6, "CCSD(T)": -5.6, "ωB97M-V in C-PCM": -4.4}}, {"celsius": 80, "barrier_by_ωB97M-V_kJ_per_mol": 110.2, "log10_of_the_rate_per_second_in_pure_water": {"ωB97M-V": -3.4, "PBE0-D3(BJ)": -3.5, "r²SCAN-D4": -2.6, "LC-ωPBE-D3(BJ)": -4.9, "CCSD(T)": -4.0, "ωB97M-V in C-PCM": -3.0}}, {"celsius": 160, "barrier_by_ωB97M-V_kJ_per_mol": 124.0, "log10_of_the_rate_per_second_in_pure_water": {"ωB97M-V": -2.0, "PBE0-D3(BJ)": -2.1, "r²SCAN-D4": -1.2, "LC-ωPBE-D3(BJ)": -3.2, "CCSD(T)": -2.5, "ωB97M-V in C-PCM": -1.7}}], "net_reaction": {"about": "That bond's reaction with the neutral reagent, between separate molecules in the continuum with no explicit water, each at 1 mol/L but for water, which is pure. Against eight measured equilibria, ωB97M-V's net reactions are 28 kJ/mol (109%) too favourable for the four in which HF replaces a borate's OH, and 6 (47%) off on average for the rest.", "smiles": "NC[Si](O)(O)O + O >> CN + O[Si](O)(O)O", "free_energy_at_25_C_kJ_per_mol": {"ωB97M-V": -118.0, "PBE0-D3(BJ)": -113.3, "r²SCAN-D4": -122.7, "LC-ωPBE-D3(BJ)": -113.5, "CCSD(T)": -119.5, "ωB97M-V in C-PCM": -118.8}, "energy_without_thermal_terms_by_ωB97M-V_kJ_per_mol": -107.4}, "starts_in_the_search": 8494, "series": ["Si(OH)₃ bound to an organic group, in which what changes is the group that leaves", "Si(OH)₃–CH₂NH₂ with each etchant"], "structures_ang": {"the separate cluster": ["N -0.840 1.731 0.264", "C -0.399 0.488 0.921", "Si 0.511 -0.626 -0.256", "O -0.550 -0.947 -1.476", "O 1.914 0.025 -0.823", "O 1.071 -2.001 0.455", "H -1.532 1.530 -0.459", "H -1.305 2.343 0.937", "H -1.221 -0.082 1.403", "H 0.308 0.742 1.729", "H -0.250 -1.458 -2.244", "H 1.867 0.894 -1.250", "H 0.427 -2.638 0.799"], "the reactants' complex": ["N 0.175 0.523 1.969", "C -0.506 1.665 1.279", "Si -0.866 1.361 -0.564", "O -1.604 2.741 -1.124", "O -2.110 0.269 -0.657", "O 0.455 0.943 -1.343", "O -1.159 -1.788 0.930", "O 0.380 -1.253 -2.800", "O 2.287 -0.085 0.193", "O 1.057 -2.530 -0.438", "H 0.315 0.707 2.969", "H 1.106 0.331 1.539", "H -1.440 1.870 1.821", "H 0.142 2.547 1.393", "H -1.020 3.456 -1.416", "H -1.937 -0.567 -0.168", "H 0.363 -0.384 -2.288", "H -0.373 -2.174 0.455", "H -1.628 -2.530 1.339", "H 1.671 0.367 -0.474", "H -0.533 -1.392 -3.094", "H -0.371 -0.358 1.875", "H 3.166 0.304 0.076", "H 1.646 -1.805 -0.133", "H 0.785 -2.219 -1.336"], "saddle 1": ["N 1.427 -0.574 -0.846", "C 0.588 -1.801 -0.818", "Si -0.936 -1.644 0.293", "O -1.737 -0.192 0.253", "O -1.012 -2.514 1.707", "O -1.966 -2.589 -0.642", "O 0.533 -0.311 1.588", "O -0.746 3.047 -0.399", "O 0.121 1.406 -2.395", "O 0.579 2.265 1.832", "H 1.420 -0.227 0.153", "H 2.381 -0.749 -1.175", "H 1.207 -2.631 -0.445", "H 0.285 -2.050 -1.844", "H -1.322 0.485 0.808", "H -0.553 -2.078 2.439", "H -2.802 -2.847 -0.229", "H 1.115 -0.778 2.204", "H 0.607 1.245 1.774", "H -0.244 2.802 0.425", "H -0.223 2.023 -1.698", "H -0.671 1.011 -2.791", "H 0.998 0.166 -1.449", "H 1.504 2.551 1.800", "H -0.552 3.984 -0.547"], "intermediate 1": ["N 2.105 -0.038 -0.353", "C 1.368 -0.823 0.682", "Si -0.140 0.110 1.422", "O -0.344 0.160 3.104", "O 0.835 1.596 1.390", "O -1.323 0.897 0.467", "O -0.667 2.179 -1.828", "O 0.349 -0.311 -2.537", "O -1.047 -1.434 1.368", "O -1.299 -2.151 -1.230", "H 2.162 0.944 -0.047", "H 3.052 -0.392 -0.527", "H 1.106 -1.789 0.235", "H 2.068 -1.021 1.509", "H 0.075 0.938 3.498", "H 0.326 2.417 1.424", "H -2.067 0.322 0.236", "H -1.487 2.504 -2.228", "H -0.940 1.787 -0.958", "H 1.572 -0.071 -1.256", "H -0.075 0.571 -2.426", "H -1.277 -1.926 -0.259", "H -1.850 -1.445 1.908", "H -2.230 -2.075 -1.486", "H -0.271 -0.947 -2.107"], "saddle 2": ["N -1.430 -1.573 1.952", "C 0.046 -1.872 2.092", "Si 1.025 -0.765 -0.218", "O 1.253 0.411 0.949", "O -0.551 -1.069 -0.612", "O 2.007 -2.094 -0.158", "O -1.528 0.347 -2.727", "O 0.176 2.876 0.441", "O 1.686 -0.047 -1.566", "O 0.310 2.310 -2.209", "H -1.661 -0.668 2.374", "H -1.634 -1.477 0.943", "H 0.143 -2.954 1.892", "H 0.282 -1.736 3.162", "H 0.914 -0.073 1.746", "H -0.918 -0.596 -1.404", "H 1.813 -2.644 0.616", "H -0.962 1.149 -2.625", "H 0.779 3.563 0.763", "H 0.253 2.669 -1.286", "H -2.080 -2.260 2.358", "H 1.285 0.798 -1.858", "H -2.433 0.653 -2.565", "H 0.593 2.018 0.708", "H 0.631 3.033 -2.769"], "the products' complex": ["N 1.868 -0.089 -0.297", "C 2.481 -1.284 -0.919", "Si -1.513 -1.017 0.813", "O -0.087 -0.668 1.411", "O -2.678 0.131 1.033", "O -2.261 -2.352 1.448", "O 0.237 1.848 2.205", "O -0.254 1.067 -1.937", "O -1.318 -1.252 -0.839", "O -1.516 2.501 0.157", "H 2.569 0.495 0.171", "H 1.385 0.494 -1.001", "H 2.952 -1.894 -0.137", "H 3.235 -0.977 -1.655", "H 1.694 -1.865 -1.414", "H -2.404 1.030 0.728", "H -1.730 -3.158 1.515", "H 1.173 2.052 2.058", "H -0.699 0.213 -1.727", "H -0.370 1.200 -2.890", "H 1.111 -0.357 0.424", "H -2.101 -1.558 -1.322", "H 0.138 0.879 1.959", "H -0.830 2.423 0.862", "H -1.082 2.141 -0.646"]}, "run_times": ["search by a learned potential (OrbMol-v2) plus a model of solvation (25 atoms): 699 s on 32 vCPUs (AMD EPYC).", "convergence of saddles, with the descents to their ends, by B3LYP-D4 in C-PCM water, in PySCF, 2 runs (25 atoms): 404 to 565 s each on 8 vCPUs (AMD EPYC, Intel Xeon).", "relaxation of the lowest candidates by B3LYP-D4 in C-PCM water, in PySCF, 3 runs (25 atoms): 265 to 353 s each on 8 vCPUs (AMD EPYC, Intel Xeon).", "vibrations by B3LYP-D4 in C-PCM water, in PySCF, 5 runs (25 atoms): 422 to 728 s each on 16 vCPUs (AMD EPYC, Intel Xeon).", "search by a learned potential (OrbMol-v2) plus a model of solvation, 2 runs (12 to 13 atoms): 78 to 287 s each on 16 vCPUs (AMD EPYC).", "relaxation of the lowest candidates by B3LYP-D4 in C-PCM water, in PySCF, 5 runs (3 to 13 atoms): 12 to 154 s each on 4 vCPUs (AMD EPYC).", "vibrations by B3LYP-D4 in C-PCM water, in PySCF, 5 runs (3 to 13 atoms): 7 to 248 s each on 4 vCPUs (AMD EPYC, Intel Xeon).", "search by a learned potential (OrbMol-v2) plus a model of solvation, 3 runs (3 to 9 atoms): 10 to 208 s each on 4 vCPUs (AMD EPYC).", "def2-TZVPD single points in PySCF, in four functionals in SMD water, and in ωB97M-V also in C-PCM and a vacuum, 10 runs (3 to 25 atoms): 18 to 877 s each on 4 vCPUs (AMD EPYC, Intel Xeon)."]}